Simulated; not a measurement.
{"formula": "CeYb3S6", "space_group": "P2_1/m", "property": "relaxed structure and formation energy", "method": {"name": "r²SCAN+rVV10", "program": "our DFT code", "known_error": "On compounds with a large volume per atom in our tests, it missed measured formation enthalpies by 0.06 eV per atom and volumes by 1.7% on average. Its competing phases and elements may have used any of our builds. Put on one zero, their energies agreed within 0.13 meV per atom in nine of ten, but about one magnetic run in fifty ended in another state."}, "notes": ["The values with spin–orbit coupling rest on a further run, with no atom moved and the spins started along c. All the others leave it out. In our tests on six compounds, our DFT code and VASP differed by 0.01 eV per atom on average in the coupling's effect on the formation energy.", "The hull is built from a list of measured and predicted phases of these elements, in the same method. Most of those were relaxed by a learned potential and then loosely by DFT, which in a few left the potential's cell as it was.", "The states at the Fermi level are averaged over about 0.1 eV.", "A label such as Yb1 counts that element's sites, in the structure's order.", "The formation energy is relative to fcc Ce, fcc Yb and orthorhombic S₈.", "Our list of phases has no other structure of this formula, so none was compared.", "r²SCAN leaves the 4f electron of trivalent Ce at the Fermi level, which can make an insulator a metal. A partly filled 4f shell has several states in r²SCAN, and a calculation can end in one that is up to 0.1 eV per atom above the lowest. r²SCAN binds trivalent Yb too weakly, by about 0.6 eV for each Yb atom beyond its usual error, and divalent YbCl₂ by 0.4, in our tests against measurement. It also puts Yb's filled 4f levels too high, which narrows the gap of a compound of divalent Yb or closes it.", "r²SCAN+rVV10 can give a metal moments that are too large, or that the real one lacks, and can choose the wrong order.", "The moment on Ce is the spin alone, without the orbital moment, which opposes the spin and is usually larger."], "caution": "Some of these results are doubtful; see the notes after them.", "values": {"formation_energy_eV_per_atom": -2.193, "energy_above_hull_meV_per_atom": 24, "cohesive_energy_eV_per_atom": 5.15, "band_gap_eV": 0.0, "states_at_fermi_level_per_eV_per_atom": 1.29, "unenhanced_sommerfeld_coefficient_mJ_per_K2_per_mol_of_atoms": 3.05, "density_g_per_cm3": 6.26, "volume_Å3_per_atom": 22.59, "magnetic_order": "ferrimagnetic", "kind_of_order_is_decided_in_this_method": false, "net_moment_μB_per_formula_unit": 1.99, "formation_energy_with_spin_orbit_eV_per_atom": -2.22, "band_gap_with_spin_orbit_eV": 0.0, "states_at_fermi_level_with_spin_orbit_per_eV_per_atom": 1.36, "dimensions_of_bonding": 3, "is_polar": false, "nearest_neighbours_Å": {"Yb–S": 2.64, "Ce–S": 2.84}, "neighbours": {"Ce": "8 S at 2.84 to 2.96 Å", "Yb1": "7 S at 2.64 to 2.95 Å", "Yb2 and Yb3": "6 S at 2.64 to 2.80 Å [YbS₆ octahedron, angles 82 to 101°]", "S1 and S3": "4 Yb at 2.64 to 2.83 Å", "S2": "3 Yb (2 at 2.64 and 1 at 2.69 Å) and 1 Ce at 2.85 Å", "S4": "3 Yb (1 at 2.69 and 2 at 2.78 Å) and 2 Ce at 2.96 Å", "S5": "3 Yb (2 at 2.80 and 1 at 2.81 Å) and 2 Ce at 2.93 Å", "S6": "3 Ce (2 at 2.84 and 1 at 2.92 Å) and 2 Yb at 2.95 Å"}, "shortest_distances_of_other_pairs_Å": {"Ce–Yb": 3.94, "Ce–Ce": 3.94, "Yb–Yb": 3.94}, "lowest_mixture_of_other_formulas": [{"formula": "Yb3S4", "space_group": "I-43d", "share_of_atoms": 0.7, "formation_energy_eV_per_atom": -2.28, "structure_is_by_analogy": true}, {"formula": "CeS2", "space_group": "P2_1/c", "share_of_atoms": 0.3, "formation_energy_eV_per_atom": -2.07, "structure_is_from": "the Materials Project"}], "energy_above_that_mixture_meV_per_atom": 24}, "structure": {"cell": {"a": 11.171, "b": 3.939, "c": 10.859, "beta": 108.98}, "sites": [["Ce", "2e", 0.1972, 0.25, 0.051], ["Yb", "2e", 0, 0.25, 0.6773], ["Yb", "2e", 0.3355, 0.25, 0.443], ["Yb", "2e", 0.5866, 0.25, 0.1622], ["S", "2e", 0.1134, 0.25, 0.4795], ["S", "2e", 0.2495, 0.25, 0.8107], ["S", "2e", 0.5571, 0.25, 0.3932], ["S", "2e", 0.5975, 0.25, 0.9185], ["S", "2e", 0.7756, 0.25, 0.7416], ["S", "2e", 0.9605, 0.25, 0.111]], "relaxed_in": "r²SCAN+rVV10", "before_relaxation": {"source": "a calculated one from the Materials Project", "space_group": "P2_1/m", "cell": {"a": 11.258, "b": 4.171, "c": 11.411, "beta": 107.39}, "sites": [["Ce", "2e", 0.1746, 0.25, 0.0281], ["Yb", "2e", 0.0471, 0.25, 0.6512], ["Yb", "2e", 0.3465, 0.25, 0.453], ["Yb", "2e", 0.5734, 0.25, 0.1753], ["S", "2e", 0.1019, 0.25, 0.4328], ["S", "2e", 0.2782, 0.25, 0.8399], ["S", "2e", 0.567, 0.25, 0.3975], ["S", "2e", 0.6336, 0.25, 0.8949], ["S", "2e", 0.7478, 0.25, 0.7802], ["S", "2e", 0.9602, 0.25, 0.1061]]}}, "notes_on_the_results": {"notes": ["DFT reaches this structure both by itself and after a learned potential has taken the relaxation's first steps. No distortion of lower symmetry was looked for, except any that an order of spins or orbitals brings, so the crystal may be unstable against one.", "The crystal's relaxation moved far from the starting structure.", "Through its 8 S, Ce shares faces with 2 Ce and 1 Yb, edges with 2 Ce and 6 Yb, and corners with 6 Yb. Through its 7 S, Yb1 shares a face with 1 Ce, edges with 2 Ce and 6 Yb, and corners with 2 Ce and 3 Yb. Through its 6 S, Yb2 shares edges with 1 Ce and 6 Yb, and corners with 2 Ce and 4 Yb (Yb–S–Yb 118 to 142°). Through its 6 S, Yb3 shares edges with 3 Ce and 4 Yb, and corners with 2 Ce and 5 Yb (Yb–S–Yb 118 to 128°).", "The relaxed crystal is itself among the listed phases, one from the Materials Project, and the Materials Project or the COD lists a sample in its space group.", "The magnetic order is undecided, since the runs disagree on how the lowest states rank.", "With an open 4f shell on Yb, the crystal may really have a gap: in our tests r²SCAN left none in NaYbS₂, to which HSE06 gave 2.2 eV."]}, "run_times": {"relaxation_and_ground_state": ["Our DFT code, r²SCAN+rVV10 single point, 64 runs: from 79 s (20 atoms, 90 k-points, light settings) to 2.2 h (40 atoms, 45 k-points, spin-polarised, light settings) on 16 vCPUs (AMD EPYC), summing to 37 h.", "Our DFT code, r²SCAN+rVV10 single point, 35 runs (spin-polarised): from 22 min (20 atoms, 210 k-points) to 4.2 h (40 atoms, 60 k-points, light settings) on 32 vCPUs (AMD EPYC), summing to 44 h.", "Our DFT code, r²SCAN+rVV10 relaxation, with its SCF unconverged, 14 runs (spin-polarised): from 5.0 min (20 atoms, 36 k-points) to 40 min (40 atoms, 42 k-points) on 16 vCPUs (AMD EPYC), summing to 3.8 h.", "Our DFT code, r²SCAN+rVV10 relaxation, with its SCF unconverged, 2 runs (spin-polarised, 2 steps): 37 min (20 atoms, 84 k-points) and 1.8 h (40 atoms, 42 k-points) on 32 vCPUs (AMD EPYC).", "Our DFT code, r²SCAN+rVV10 relaxation, 10 runs (spin-polarised): from 41 min (20 atoms, 90 k-points, 5 steps) to 4.3 h (20 atoms, 180 k-points, 23 steps) on 32 vCPUs (AMD EPYC), summing to 22 h.", "Our DFT code, r²SCAN+rVV10 relaxation (20 atoms, 36 k-points, spin-polarised, 12 steps): 81 min on 16 vCPUs (AMD EPYC).", "Our DFT code, r²SCAN+rVV10 single point, with its SCF unconverged, 51 runs (spin-polarised): from 8.7 min (20 atoms, 210 k-points) to 3.4 h (40 atoms, 45 k-points, light settings) on 16 vCPUs (AMD EPYC), summing to 25 h.", "Our DFT code, r²SCAN+rVV10 single point, with its SCF unconverged, 8 runs (40 atoms, spin-polarised, light settings): from 43 min (48 k-points) to 2.8 h (60 k-points) on 32 vCPUs (AMD EPYC), summing to 16 h.", "Our DFT code, r²SCAN+rVV10 single point, out of memory, 2 runs (40 atoms, 96 k-points, spin-polarised): 4 to 5 s each on 32 vCPUs (AMD EPYC).", "Our DFT code, r²SCAN+rVV10 relaxation, unfinished (40 atoms, 48 k-points, spin-polarised): 5.0 h on 32 vCPUs (AMD EPYC).", "Our DFT code, r²SCAN+rVV10 single point, 3 runs (spin-polarised): from 91 s (20 atoms, 324 k-points) to 5.8 min (40 atoms, 162 k-points) on 16 vCPUs (AMD EPYC), summing to 11 min.", "Our DFT code, r²SCAN+rVV10 relaxation (40 atoms, 162 k-points, spin-polarised, 5 steps): 6.0 min on 16 vCPUs (AMD EPYC).", "Our DFT code, r²SCAN+rVV10 single point with band energies, 2 runs (20 atoms, 180 k-points, spin-polarised): 62 s (bands at 11 k-points) and 1.9 min (bands at 164 k-points) on 16 vCPUs (AMD EPYC).", "Our DFT code, r²SCAN+rVV10 single point with density of states (20 atoms, 48 k-points, 384-point k-mesh for the density of states, spin-polarised): 46 s on 16 vCPUs (AMD EPYC).", "Our DFT code, r²SCAN+rVV10+SOC single point with density of states (20 atoms, 48 k-points, 384-point k-mesh for the density of states): 2.3 min on 16 vCPUs (AMD EPYC).", "Together these used 3947 vCPU-hours."]}}